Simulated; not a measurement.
{"formula": "CrPd12In3", "space_group": "P4/mmm", "property": "Bader charges", "method": {"name": "r²SCAN, with Bader's analysis of the density", "program": "our DFT code", "known_error": "In our tests on over 100 crystals, our DFT code's and VASP's mean charges of an element differed by 0.01 e in the median, and by about 0.3 e at most, in perchlorates, where our DFT code's match a calculation with all the electrons."}, "notes": ["A Bader charge is not an oxidation state: in a salt it's usually smaller, and in an alloy it also counts how the atoms share the space.", "Our own script averages the atoms' charges, and gives any maximum of the density on a bond between two like atoms of a non-metal or metalloid to those atoms.", "Electrons between the atoms, as in an electride, count as an atom's unless the density has a maximum there.", "The remaining notes are on the crystal's structure and ground state.", "r²SCAN puts the magnetic metals Cr, Fe and Co too low in energy beside many of their compounds, so one that has been made can seem unstable, most of all where that element is among its competing phases.", "r²SCAN can give a metal moments that are too large, or that the real one lacks, and can choose the wrong order."], "values": {"mean_charges_e": {"Cr": 1.04, "Pd": -0.3, "In": 0.85}, "mean_basin_volumes_Å3": {"Cr": 10.8, "Pd": 16.3, "In": 14.5}}, "structure": {"cell": {"a": 3.97, "c": 15.89}, "sites": [["Cr", "1a", 0, 0, 0], ["Pd", "1c", 0.5, 0.5, 0], ["Pd", "1d", 0.5, 0.5, 0.5], ["Pd", "2h", 0.5, 0.5, 0.2446], ["Pd", "4i", 0, 0.5, 0.1186], ["Pd", "4i", 0, 0.5, 0.3727], ["In", "1b", 0, 0, 0.5], ["In", "2g", 0, 0, 0.247]], "relaxed_in": "r²SCAN", "starting_structure": "a calculated one from the Alexandria database"}, "ground_state": {"method": "r²SCAN", "program": "our DFT code", "energy_above_hull_meV_per_atom": 21, "magnetic_order": "antiferromagnetic"}, "run_times": {"this_property": ["Our DFT code, r²SCAN single point with Bader charges (32 atoms, 324 k-points, spin-polarised): 5.3 min on 16 vCPUs (Intel Xeon)."]}}